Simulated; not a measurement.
{"formula": "Fe7(PO4)6", "space_group": "P-1", "property": "a calculation that gave no result", "of": {"calculation": "the dielectric response"}, "method": {"name": "the dielectric response, for the crystal as relaxed in r²SCAN+U (U = 2.5 eV on Fe)", "program": "dft"}, "notes": ["Perturbation theory here doesn't take r²SCAN+U with spin. So this calculation moves atoms for the vibrations and the Born charges, and takes the electronic permittivity from HSE06, or failing that from PBEsol. It also repeats the whole in PBEsol, for comparison.", "The remaining notes are on the crystal's structure and ground state.", "In our tests on oxides, the gap in r²SCAN with a U missed measured ones by 0.5 eV on average, and was about as often too wide as too narrow.", "r²SCAN+U can choose the wrong magnetic order, or give one to a crystal that really has none."], "structure": {"cell": {"a": 6.39, "b": 7.972, "c": 9.355, "alpha": 105.17, "beta": 108.33, "gamma": 101.52}, "sites": [["Fe", "1a", 0, 0, 0], ["Fe", "2i", 0.0446, 0.7228, 0.5294], ["Fe", "2i", 0.2817, 0.8108, 0.289], ["Fe", "2i", 0.3834, 0.4527, 0.1142], ["P", "2i", 0.0931, 0.5949, 0.8335], ["P", "2i", 0.2289, 0.1515, 0.7679], ["P", "2i", 0.3992, 0.2314, 0.3699], ["O", "2i", 0.0203, 0.1901, 0.6572], ["O", "2i", 0.0661, 0.5508, 0.6552], ["O", "2i", 0.1152, 0.7892, 0.9177], ["O", "2i", 0.1219, 0.5331, 0.1618], ["O", "2i", 0.2107, 0.9523, 0.7048], ["O", "2i", 0.2256, 0.2018, 0.9394], ["O", "2i", 0.2505, 0.2803, 0.4628], ["O", "2i", 0.2766, 0.0383, 0.2406], ["O", "2i", 0.3092, 0.5412, 0.9163], ["O", "2i", 0.3668, 0.7617, 0.5073], ["O", "2i", 0.4479, 0.365, 0.2852], ["O", "2i", 0.4559, 0.2699, 0.773]], "relaxed_in": "r²SCAN+U (U = 2.5 eV on Fe)", "starting_structure": "a calculated one from the Materials Project"}, "ground_state": {"method": "r²SCAN+U", "program": "dft", "energy_above_hull_meV_per_atom": 0, "magnetic_order": "antiferromagnetic"}, "notes_on_the_results": {"notes": ["It was stopped before it finished."]}, "run_times": {"this_calculation": ["r²SCAN+U finite-difference Γ-point phonons with their ground state, unfinished (74 atoms, 48 k-points, spin-polarised): 20 h on 16 vCPUs (Intel Xeon)."]}}